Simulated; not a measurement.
{"formula": "Na2AgUSe4", "space_group": "P2/m", "property": "magnetic ground state among collinear orders", "method": {"name": "r²SCAN+rVV10", "program": "dft", "known_error": "On compounds of Ce, Yb and the actinides in our tests, it told rightly whether a magnet has a net moment or is an antiferromagnet in 29 of 41, and gave moments to 30 of 43 that have no magnetic order. Its competing phases and elements may have used any of our builds. Put on one zero, their energies agreed within 0.13 meV per atom in nine of ten, but about one magnetic run in fifty ended in another state."}, "notes": ["The moments are spins alone, and a site's is that within a sphere whose radius is about 0.4 of its atom's shortest bond.", "A label such as Se1 counts that element's sites, in the structure's order.", "The values with spin–orbit coupling rest on a further run, with no atom moved and the spins started along c. All the others leave it out. A small change in an actinide's spin doesn't show that the coupling matters little.", "A partly filled 5f shell has several states in r²SCAN, and a calculation can end in one that is up to 0.1 eV per atom above the lowest, with another gap and another ranking of the magnetic orders.", "The moments on uranium are the spins alone, without the orbital moment, which opposes the spin and is usually as large or larger. The real moments on uranium, and their order, may be quite different, or they may vanish.", "r²SCAN puts the filled 5f levels of uranium too high and the empty ones too low, which can close a gap.", "r²SCAN+rVV10 can give a metal moments that are too large, or that the real one lacks, and can choose the wrong order."], "caution": "Some of these results are doubtful; see the notes after them.", "structure": {"cell": {"a": 6.658, "b": 4.176, "c": 7.309, "beta": 108.07}, "sites": [["Na", "1a", 0, 0, 0], ["Na", "1e", 0.5, 0.5, 0], ["Ag", "1f", 0, 0.5, 0.5], ["U", "1g", 0.5, 0, 0.5], ["Se", "2m", 0.2574, 0, 0.7356], ["Se", "2n", 0.2574, 0.5, 0.2722]], "relaxed_in": "r²SCAN+rVV10", "starting_structure": "a calculated one from the Alexandria database"}, "values": {"magnetic_order": "antiferromagnetic", "kind_of_order_is_decided_in_this_method": false, "net_moment_μB_per_formula_unit": 0.0, "site_moments_μB": {"Ag": [0.08, -0.08], "U": [1.6, -1.6], "Se1": [0.12, -0.12], "Se2": [0.1, -0.1]}, "with_spin_orbit": {"sizes_of_spin_moments_μB": {"U": 1.39}}, "without_it_on_the_same_k_points": {"sizes_of_spin_moments_μB": {"U": 1.6}}, "list_of_orders": [{"order": "the ground state's order (spins opposed in none of the U–U pairs at 4.18 Å, none at 6.66 Å and all at 7.31 Å)", "energy_meV_per_magnetic_atom": -2.6}, {"order": "spins opposed in none of the U–U pairs at 4.18 Å, none at 6.66 Å and half at 7.31 Å", "energy_meV_per_magnetic_atom": -1.1}, {"order": "parallel spins", "energy_meV_per_magnetic_atom": 0}, {"order": "spins opposed in none of the U–U pairs at 4.18 Å, all at 6.66 Å and all at 7.31 Å", "energy_meV_per_magnetic_atom": 1.7}, {"order": "spins opposed in all of the U–U pairs at 4.18 Å, none at 6.66 Å and none at 7.31 Å", "energy_meV_per_magnetic_atom": 27}]}, "ground_state": {"method": "r²SCAN+rVV10", "program": "dft", "energy_above_hull_meV_per_atom": 39}, "notes_on_the_results": {"notes": ["By their coarse meshes of k-points, the list's energies can be several meV off.", "The magnetic order is undecided, since the lowest states are too close to rank with confidence. One of them has a net moment of 1.1 μB per formula unit, and the values are for another. Spins are parallel out to 6.66 Å, and opposed in all of the U–U pairs at 7.31 Å and in none at 7.86 Å. The spins form alternating (001) layers, 6.9 Å apart.", "This is the lowest state found from 11 collinear starts. The list's distances and energies, per U, are from rougher runs with fewer k-points, on the structure relaxed from parallel spins. With the full k-points, and relaxed only where that promised a gain, this state lies 1.8 meV per U below parallel spins. Relaxing this order promised next to no gain, so its structure is the one to which the parallel start relaxed. The list leaves out further states, from +3.9 up."]}}